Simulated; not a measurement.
{"formula": "RuSi", "space_group": "Pm-3m", "property": "dilute substitutional solute", "of": {"solute": "Pt"}, "method": {"name": "r²SCAN supercell, relaxed in a fixed cell and corrected for its strain", "program": "dft", "known_error": "In pure non-magnetic metals, plain r²SCAN missed 22 measured heats of solution by 0.13 eV on average and up to 0.5, 32 changes of volume by 0.6 Å³ and up to 3.8, with transition metals' the worst, and 18 bindings with a vacancy by 0.07 eV and up to 0.2, and all three heats at saturation were 0.3 to 0.7 eV too high; no compound was checked."}, "notes": ["One atom of Pt took the place of one of Ru or Si in a supercell of 64 atoms that repeats every 10.1 Å, and the atoms were relaxed in the fixed cell. Each of two unlike sites was calculated.", "The remaining notes are on the crystal's structure and ground state.", "A real form can lie above another if it is made at high pressure or temperature. DFT can also misrank two forms, as r²SCAN puts rutile above anatase, and hcp Co above bcc."], "caution": "Some of these results are doubtful; see the notes after them.", "values": {"replaces": "Ru", "heat_of_solution_from_its_element_eV": 0.81, "chemical_potential_of_the_replaced_atom_for_that_heat_from_its_element_eV": -0.78, "replaces_at_saturation": "Si", "heat_of_solution_at_saturation_eV": 1.54, "change_of_volume_Å3_per_solute_atom": 4.3, "strongest_binding_with_a_neighbouring_vacancy_that_is_not_rare_at_that_chemical_potential_eV": null}, "structure": {"cell": {"a": 2.913}, "sites": [["Ru", "1a", 0, 0, 0], ["Si", "1b", 0.5, 0.5, 0.5]], "relaxed_in": "r²SCAN", "starting_structure": "a calculated one from the Materials Project"}, "ground_state": {"method": "r²SCAN", "program": "dft", "energy_above_hull_meV_per_atom": 10, "magnetic_order": "none"}, "notes_on_the_results": {"notes": ["With a lone vacancy of Si, a check fails. It seems to shift the Fermi level of so small a supercell, which can make its energy far too high. So any figure below for the binding energy is only as calculated, and doesn't count as a value.", "Its heat of solution on Ru is 0.81 eV, counted from fcc Pt (space group Fm-3m). That is for the growth of the host that favours the solute most, with a chemical potential, counted from the element at 0 K, of −0.78 eV for Ru, in equilibrium with solid Ru₂Si₃ from the Materials Project. The heat would be 1.03 eV on Si, in the growth that favours each. So those differences needn't be site preferences. The Pt prefers the site of Ru to that of Si by 1.00 eV where the host is grown poorest in Ru, and the site of Si to that of Ru by 0.56 eV where it is poorest in Si. At saturation the heat on Si is 1.54 eV, with chemical potentials, counted from the elements at 0 K, of −0.50 eV for Pt and −1.30 eV for Si, in equilibrium with elemental Ru and solid Pt₂Si from the Materials Project. The higher the heat at saturation, the less dissolves.", "With the Pt on Ru, relaxing moves the nearest atoms: 8 Si by 0.07 Å outwards; 6 Ru by 0.02 Å inwards. The Pt stays on the site, and as nearest neighbours has 8 Si at 2.59 Å and 6 Ru at 2.89 Å. By the cell's stress and the host's bulk modulus, each atom of Pt would swell the crystal by 4.3 Å³, or 35% of a mean atom's volume. For the fixed cell's strain, 0.01 eV has been taken off its energy there. The Pt has next to no moment.", "On Si the Pt would change the volume by +5.6 Å³, and has 8 Ru at 2.60 Å and 6 Si at 2.90 Å.", "Its binding energy with a vacancy of Si at 2.52 Å is 0.97 eV, so they attract. There the Pt, which is on Ru, moves 0.04 Å towards the empty site. With other neighbours it is 0.60 eV for Ru at 2.91 Å. Each is counted from the solute and the vacancy in cells of their own, with every cell corrected for its strain. A lone vacancy takes −0.07 eV on Si and 1.28 eV on Ru, in the growth for which the heat of solution is given. A kind that takes over 0.3 eV more than the cheapest is rare, and its binding doesn't count.", "No site between the atoms was calculated. Each cell was relaxed again after the Pt, or a lone vacancy's neighbour, had been pushed 0.3 Å off its place, so that no symmetry could hold it. That gained no more than 0.02 eV. A lower form may still have been missed. Zero-point motion and the entropy of vibrations are left out.", "The remaining notes are on the crystal's structure and ground state.", "The crystal lies 10 meV per atom above another structure of this formula, one from the Materials Project in space group P2_13."]}, "run_times": {"this_property": ["Choice of a supercell: 3 s on 16 vCPUs (AMD EPYC).", "r²SCAN single point, 3 runs (2 atoms, 6,912 k-points): 5 to 6 s each on 4 vCPUs (AMD EPYC), summing to 16 s.", "r²SCAN single point, 14 runs: from 24 s (64 atoms, 3×3×3 k-mesh, spin-polarised) to 3.7 min (63 atoms, 6×6×6 k-mesh) on 16 vCPUs (AMD EPYC), summing to 14 min.", "r²SCAN relaxation in a fixed cell, 18 runs (3×3×3 k-mesh): from 16 s (64 atoms, 4 steps) to 99 s (64 atoms, 5 steps) on 16 vCPUs (AMD EPYC), summing to 15 min.", "Together these used 7.7 vCPU-hours.", "Its runs, timed or not, include those on the perfect crystal, but not any shared ones behind its elements' energies and its competing phases."]}}